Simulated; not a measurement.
{"formula": "Ta3SBr7", "space_group": "Cm", "property": "piezoelectric response", "method": {"name": "r²SCAN+rVV10, from the Berry phases and stresses of strained cells, the Born charges and the vibrations at Γ, at 0 K, with the response to a field in r²SCAN", "program": "dft", "known_error": "In our tests of r²SCAN on three crystals like wurtzite, d₃₃ was 2 to 20% from the measured one, and a soft crystal's coefficients, or those whose electrons' and atoms' parts largely cancel, can be much further off."}, "notes": ["The coefficients are the independent ones of one domain, in Voigt's notation, with x along a and y in the plane of a and b. e is for a held strain, and d for a free crystal. Both change sign in the inverted crystal.", "The values leave out spin–orbit coupling."], "caution": "The crystal's structure or ground state is in some doubt; see the notes after the results.", "values": {"largest_longitudinal_e_C_per_m2": 0.2, "largest_longitudinal_d_pC_per_N": 6.1, "largest_shear_d_pC_per_N": 6.8, "size_of_hydrostatic_d_pC_per_N": 4.6, "largest_longitudinal_g_mV_m_per_N": 142, "largest_thickness_coupling_k2_percent": 2.7, "largest_shear_thickness_coupling_k2_percent": 1.9, "largest_clamped_film_e31f_C_per_m2": 0.16, "largest_harvesting_figure_GPa": 0.38, "e_C_per_m2": {"e11": -0.09, "e12": 0.1, "e13": -0.01, "e15": -0.03, "e24": -0.05, "e26": 0.1, "e31": 0.05, "e32": 0.04, "e33": -0.2, "e35": -0.01}, "d_pC_per_N": {"d11": -1.2, "d12": 1.3, "d13": -0.4, "d15": -4.1, "d24": -6.2, "d26": 2.7, "d31": 0.8, "d32": 0.7, "d33": -6.1, "d35": -0.8}, "elastic_constants_GPa": {"C11": 117, "C12": 32.1, "C13": 10.8, "C22": 116, "C23": 10.4, "C33": 35.9, "C44": 8.3, "C55": 9.1, "C66": 41.5, "C15": -2.4, "C25": 2.4, "C35": -0.3, "C46": 2.3}}, "structure": {"cell": {"a": 12.271, "b": 7.081, "c": 8.775, "beta": 133.88}, "sites": [["Ta", "2a", 0, 0, 0], ["Ta", "4b", 0.2015, 0.2007, 0.0014], ["S", "2a", -0.0016, 0, 0.7253], ["Br", "2a", 0.4367, 0, 0.2709], ["Br", "2a", 0.5209, 0, 0.7766], ["Br", "2a", 0.91, 0, 0.2203], ["Br", "4b", 0.1819, 0.2534, 0.2686], ["Br", "4b", 0.2736, 0.2463, 0.7758]], "relaxed_in": "r²SCAN+rVV10", "starting_structure": "a calculated one from the Materials Project"}, "ground_state": {"method": "r²SCAN+rVV10", "program": "dft", "energy_above_hull_meV_per_atom": 0, "magnetic_order": "none"}, "notes_on_the_results": {"notes": ["The longitudinal e is largest in size along (x, y, z) = (0.04, 0.00, 1.00), at −0.20 C/m². Of that, −0.18 comes from the electrons with the atoms held, and −0.02 from the atoms' shifts.", "A plate's most nearly longitudinal thickness vibration has a coupling k² of up to 2.7%, with the plate's normal along (x, y, z) = (0.05, 0.00, 1.00). Along it, the static permittivity with the cell held is 4.7, and the stiffness against stretching is 36 GPa. A shear thickness vibration's k² is up to 1.9%, with the normal along (x, y, z) = (0.29, 0.45, 0.85). Its motion is along (x, y, z) = (−0.26, −0.38, 0.89), with an e of 0.15 C/m² in size and a stiffness at zero field of 23.3 GPa. The static permittivity along that normal is 5.8.", "In a film that its substrate holds in the plane, the transverse coefficient e₃₁,f, which is the charge on its faces for a stretch in the plane, is up to 0.16 C/m² in size, with the film's normal along (x, y, z) = (−0.42, 0.77, 0.48). With that normal, e₃₁,f is +0.16 C/m² for a stretch along (x, y, z) = (0.86, 0.51, −0.06), against −0.01 for one across that. Of the +0.16, +0.15 comes from the electrons with the atoms held, and +0.01 from the atoms' shifts. The harvesting figure e₃₁,f²/ε is up to 0.38 GPa, with the normal along (x, y, z) = (−0.33, 0.62, 0.71), where e₃₁,f is 0.15 C/m² in size and the film's relative permittivity is 6.8.", "In size, the largest longitudinal d is 6.1 pC/N, along (x, y, z) = (0.10, 0.00, 0.99). The largest voltage coefficient g of a plate with electrodes on its faces, which is d over the free crystal's permittivity, both along its normal, is 142 mV m/N, along (x, y, z) = (0.06, 0.00, 1.00). The largest shear coefficient of any cut is 6.8 pC/N in size, with the field along b, and the shear in a plane that contains the field. The hydrostatic coefficient, which is the polarisation that an equal pressure on all sides gives, is 4.6 pC/N in size.", "The remaining notes are on the crystal's structure and ground state.", "At its size, the gap in r²SCAN+rVV10 is typically 20 to 40% too narrow, by our tests, and can be under half the real one."]}, "run_times": {"this_property": ["r²SCAN+rVV10 finite-difference Γ-point phonons with their ground state (11 atoms, 100 k-points): 2.9 min on 16 vCPUs (AMD EPYC).", "r²SCAN DFPT permittivity and Born charges with their ground state (11 atoms, 100 k-points, further k-points of its own for the field's response): 23 s on 16 vCPUs (AMD EPYC).", "r²SCAN+rVV10 single point with Berry-phase polarisation, 3 runs (11 atoms, 5×5×5 k-mesh): 23 to 29 s each on 4 vCPUs (AMD EPYC), summing to 79 s.", "r²SCAN+rVV10 single point with Berry-phase polarisation, 6 runs (11 atoms, 5×5×5 k-mesh): 8 to 20 s each on 16 vCPUs, summing to 74 s.", "Together these used 78 vCPU-minutes."]}}